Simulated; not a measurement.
{"formula": "Y3CuAu2Cd2In", "space_group": "Amm2", "property": "electric field gradients and quadrupole couplings", "method": {"name": "r²SCAN", "program": "dft", "known_error": "These runs use's own PAW data, which differ from the ground state's."}, "notes": ["The gradients are for atoms at rest. Vzz is the tensor's principal value of largest size. A coupling is the size of eQVzz/h, for the isotope's tabulated quadrupole moment Q (Stone, IAEA, INDC(NDS)-0833, 2021). A site's number counts its element's sites in the structure's order.", "Spin–orbit coupling is left out, which can move the gradients at and beside Au and In. In our tests it moved some heavy elements' by next to nothing, and Bi's in Bi₂Se₃ by over half.", "At Y1, Y2, Cu, Cd and In, a coarser mesh of k-points may change the gradient by up to a quarter, or by 0.04 × 10²¹ V/m² where it is small."], "structure": {"cell": {"a": 3.858, "b": 13.318, "c": 7.683}, "sites": [["Y", "2a", 0, 0, 0], ["Y", "4d", 0, 0.206, 0.3909], ["Cu", "2a", 0, 0, 0.5934], ["Au", "4e", 0.5, 0.1662, 0.0951], ["Cd", "4e", 0.5, 0.1228, 0.7174], ["In", "2b", 0.5, 0, 0.351]], "relaxed_in": "r²SCAN", "starting_structure": "a calculated one from the Open Quantum Materials Database"}, "values": {"sites": {"Y1": {"Vzz_1e21_V_per_m2": 3.76, "asymmetry": 0.4}, "Y2": {"Vzz_1e21_V_per_m2": 3.55, "asymmetry": 0.69}, "Cu": {"Vzz_1e21_V_per_m2": 1.35, "asymmetry": 0.45, "isotope": "63Cu", "quadrupole_coupling_size_MHz": 7.18, "highest_NQR_line_MHz": 3.71}, "Au": {"Vzz_1e21_V_per_m2": 20.9, "asymmetry": 0.15, "Vzz_axis": "along a", "isotope": "197Au", "quadrupole_coupling_size_MHz": 276, "highest_NQR_line_MHz": 138}, "Cd": {"Vzz_1e21_V_per_m2": -2.77, "asymmetry": 0.12}, "In": {"Vzz_1e21_V_per_m2": -5.68, "asymmetry": 0.06, "isotope": "115In", "quadrupole_coupling_size_MHz": 106, "highest_NQR_line_MHz": 17.7}}}, "ground_state": {"method": "r²SCAN", "program": "dft", "energy_above_hull_meV_per_atom": 0, "magnetic_order": "none"}, "notes_on_the_results": {"notes": ["By Löwdin's projections in the DFT code, Au's d orbitals hold 9.58 electrons, and dxy + dx²−y² − (dxz + dyz)/2 − dz² is 0.00, with z along the axis of Vzz. These counts move charge from anions to cations, so they compare only between sites with like neighbours, and to about 0.03 electron. A positive imbalance makes Vzz more positive, but uneven p orbitals, which aren't counted, often outweigh it.", "The gradient at Au is less sure than the known error says. Those of linear gold(I) were 11 to 38% too small, and those of square-planar gold(III) up to 1.9 mm/s off, most of all where the measured one is near zero."]}, "run_times": {"this_property": ["r²SCAN single point with electric field gradients (9 atoms, 2,048 k-points): 4.3 min on 4 vCPUs (Intel Xeon).", "r²SCAN single point with electric field gradients on a coarser k-mesh as a check (9 atoms, 1,040 k-points): 80 s on 4 vCPUs (Intel Xeon).", "r²SCAN single point (9 atoms, 480 k-points): 81 s on 16 vCPUs (Intel Xeon).", "Together these used 44 vCPU-minutes."]}}